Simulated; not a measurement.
{"formula": "Rb2KRhF6", "space_group": "I4/m", "property": "Bader charges", "method": {"name": "r²SCAN, with Bader's analysis of the density", "program": "our DFT code", "known_error": "In our tests on over 100 crystals, our DFT code's and VASP's mean charges of an element differed by 0.01 e in the median, and by about 0.3 e at most, in perchlorates, where our DFT code's match a calculation with all the electrons."}, "notes": ["A Bader charge is not an oxidation state: in a salt it's usually smaller, and in an alloy it also counts how the atoms share the space.", "Our own script averages the atoms' charges, and gives any maximum of the density on a bond between two like atoms of a non-metal or metalloid to those atoms.", "The remaining notes are on the crystal's structure and ground state.", "In our tests on compounds of Rh, Ir, Pd, Pt or Au with oxygen or a halogen, the gap in r²SCAN was typically 30 to 50% narrower than HSE06's, which may itself be too wide."], "structure": {"cell": {"a": 6.253, "c": 8.983}, "sites": [["Rb", "4d", 0, 0.5, 0.25], ["K", "2a", 0, 0, 0], ["Rh", "2b", 0, 0, 0.5], ["F", "4e", 0, 0, 0.2789], ["F", "8h", 0.2371, 0.3225, 0]], "relaxed_in": "r²SCAN", "starting_structure": "a calculated one from the Alexandria database"}, "values": {"mean_charges_e": {"Rb": 0.92, "K": 0.89, "Rh": 1.65, "F": -0.73}, "mean_basin_volumes_Å3": {"Rb": 26.4, "K": 17.5, "Rh": 11.8, "F": 15.6}}, "ground_state": {"method": "r²SCAN", "program": "our DFT code", "energy_above_hull_meV_per_atom": 0, "magnetic_order": "none"}, "run_times": {"this_property": ["Our DFT code, r²SCAN single point with Bader charges (10 atoms, 6×6×6 k-mesh): 11 s on 4 vCPUs (Intel Xeon)."]}}